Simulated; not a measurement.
{"property": "capture of carriers at a defect's level", "host": "α-Al₂O₃", "formula": "Al2O3", "space_group": "R-3c", "defect": "Cl on a site of O next to Zr on a site of Al", "symbol": "Cl_O–Zr_Al", "level": "(+2/+1)", "series": ["Capture at the levels of Cl_O–Zr_Al in α-Al₂O₃", "Capture at the (+2/+1) level of Cl_O in α-Al₂O₃, alone and with a neighbouring defect", "Capture at the (+2/+1) level of Zr_Al in α-Al₂O₃, alone and with a neighbouring defect"], "method": "Every value is calculated by DFT, and not measured, in our plane-wave PAW DFT code. Each is under its method's name: the screened hybrid HSE06; DD-r²SCAN, which is r²SCAN with a share of 1/ε∞ = 0.322 of unscreened exact exchange; the middle-range hybrid HISS; or plain r²SCAN, whose gap is too narrow. The cell has 190 sites, on r²SCAN's lattice, with one mean-value k-point and smooth cutoffs centred on 510 eV (HSE06 and HISS) and 540 eV (DD-r²SCAN and r²SCAN). Each charge's start came from a search of many sites, shapes and spins in r²SCAN and HSE06, on an earlier build. HSE06 relaxed those starts. To find two states that a downhill path joins, one charge's structure is then given the other charge and relaxed. Each method relaxed both states at those spins, and followed each along the line through the minima, with closed shells kept unpolarised. Lower electronic states were searched for at both minima's structures, and not at the other points. The points take a looser SCF tolerance than the default, which moved a test's energy by under 0.2 meV. Where the carrier leaves its orbital on the defect, the difference of the two curves is extended as a straight line. Levels have Kumagai and Oba's correction (Phys. Rev. B 89, 195205), and count from that method's own band edges. The ions beyond the cell are added, as a second vibration that a point charge displaces, to the relaxation energies, Huang–Rhys factors, light, barriers and cross-sections. Cross-sections follow Alkauskas, Yan and Van de Walle (Phys. Rev. B 90, 075202), on each method's anharmonic curves. All take HSE06's electron–phonon coupling with the bands within 26 meV of the edge, uncorrected for the cell's charge, and a point charge's Sommerfeld factor at HSE06's harmonic mean mass. That analysis is by our own code. There is no spin–orbit coupling, dispersion term, vibrational entropy or narrowing of the gap by vibrations.", "lab_check": {"result": "This kind missed most of the marks that were set before it was compared with measurements. Only its levels passed. The figures are HSE06's, mostly for Si, Ge and GaN, and no gate oxide or silicon nitride was checked.", "levels": "Passed in HSE06 and DD-r²SCAN, and missed in the other two. 55 of 57 were found, and missed by 0.13 eV on average (10% of the gap), and by up to 0.67. DD-r²SCAN's missed by 0.13, HISS's by 0.18 and r²SCAN's by 0.28. Differences within a host missed by 0.14 eV, which is 90% of their mean size, though those over 0.2 eV had the right sign in 93% of pairs. The only three in oxides (Ga₂O₃ and ZnO) were all about 0.4 eV too shallow (34 to 71% of their depth). HSE06's gaps of GaN and AlN are 8% too narrow, and the other hybrids' 5 to 16% too wide. Oxides' gaps may be further off.", "relaxation_energies": "Missed. 20 were too large by 0.17 eV on average (53% of the measured mean), as an offset and not a factor, and the other hybrids' were larger still. In GaN about 0.07 eV of that comes from how the measured ones are defined. Changes within a host were good to 28%, and those over 0.1 eV had the right sign in 96% of pairs. Ten phonon energies were 37% too low, largely as they leave out the ions beyond the cell.", "light": "Missed. All 16 energies were too low, by 0.45 eV on average (17%; DD-r²SCAN's missed by 12% and HISS's by 11%) and by up to 1.3 in ZnO, though changes over 0.2 eV within a host all had the right sign. Ten widths in GaN were within 11% on average, but their order was unreliable.", "cross_sections": "Missed badly. 30 of 44 got a value. The 16 that release under three times their relaxation energy were off by a median factor of 10, and by up to 10⁵. The other 14 were off by a median factor of about 6,000, and by up to 10¹⁰ or more, nearly all too low, as were all 7 at attractive centres.", "barriers": "Missed. The cross-sections' own had a value for only 11, which missed by 0.02 eV on average, or as much as their size. Of the 16 classical barriers on the curves, 8 were under 0.1 eV, and the rest were 0.12 to 2.3 eV. So a high barrier or a small cross-section here doesn't show that the real capture is slow."}, "known_error": "A random sample, of 69 levels of 25 defects, was repeated in HSE06 in a cell about twice as large, at one k-point. In gaps over 2 eV the levels moved by 0.3% of the gap on average, the relaxation energies by 1.5% of their mean and the barriers by 5% of theirs. In narrower gaps those were 1.3%, 7% and 27%, the last mostly in a few cases. Cross-sections typically moved under twofold, but at worst by over 10⁵ (in Ge). By the later, fuller set of those repeats, about one in nine distances between the minima, and one in seven Huang–Rhys factors, moved by 10% or more. Searching 26 crossings in all coordinates changed their barriers by about 20% of their mean, and lowered 5 by over 0.1 eV. In a small cell, VASP's HSE06 repeated 172 sums of the two relaxation energies to 0.3% of their mean in the wider gaps, and to 0.5% in the narrower. In one more it ended in another electronic state, and was 55% higher. A barrier that rests on an extended curve is rough. Searching 61 defects again, with three times the random moves, found a lower state at 7 of their 183 stable charges (4%).", "definitions": "Q is the mass-weighted distance along the straight line from the higher charge's minimum (x = 0) to the lower's (x = 1). A charge's relaxation energy is its energy at the other's structure above its own minimum. Its phonon energy is from the cell's curvature along Q about that minimum, and its Huang–Rhys factor counts the phonons in its relaxation. A barrier on the curves is the least classical energy at which the two states meet, with the carrier at its band's edge. Tunnelling or a crossing off the line can make a real activation energy far lower, and a repulsive centre's field adds to it. Marcus's is (released − λ)²/4λ, for the mean relaxation energy λ, where the two are within twofold. A capture is inverted if it releases more than the final charge's relaxation energy. Light's energies are vertical ones, between the level and that band's edge. They're given where they lie in the gap and both charges keep the carrier on the defect, and don't show that it glows. A width is at half height, for a Gaussian. It takes one vibration along the line for all those in the cell, and so is narrower than they would give wherever soft and stiff ones both take part. A cross-section is for direct capture by many phonons alone, into one final structure, and is the coefficient over √(3kT/m), with the density-of-states mass. It leaves out capture through excited or hydrogen-like states, other vibrations, Auger capture and light, so a real one can be far larger. The carrier is taken to be in its band, though many oxides trap holes by themselves. A host's atom between the sites, with an empty site beside it, has sometimes just swung aside by about 1 Å, with its bonds whole. A small v is a vacancy.", "notes_with_values_in_HSE06_unless_they_name_another_method": ["Some of these results are doubtful; see the notes after them."], "band_gap_eV": {"HSE06": 8.11, "DD-r²SCAN": 10.15, "HISS": 9.45, "r²SCAN": 7.15}, "level_above_valence_band_eV": {"HSE06": 5.46, "DD-r²SCAN": 6.43, "HISS": 6.02, "r²SCAN": 4.74}, "distance_between_the_minima_u½Å": {"HSE06": 1.47, "DD-r²SCAN": 1.43, "HISS": 1.42, "r²SCAN": 1.5}, "longest_move_of_an_atom_Å": {"HSE06": 0.11, "DD-r²SCAN": 0.11, "HISS": 0.11, "r²SCAN": 0.11}, "part_of_each_relaxation_energy_from_ions_beyond_the_cell_eV": 0.39, "states": [{"charge": 2, "net_spin_μB": 0, "structure_in_HSE06": "One Zr lies 0.38 Å from a 6-fold site of Al, with 5 O at 1.91 to 2.24 Å and 1 Cl at 2.46 Å. One Cl lies on a 4-fold site of O, with 3 Al at 2.15 to 2.27 Å, 1 Zr at 2.46 Å and 8 O at 2.65 to 2.78 Å. Those two atoms are 2.46 Å apart. Only an atom's twelve nearest neighbours are counted, and others may be as near as the last.", "relaxation_energy_eV": {"HSE06": 1.16, "DD-r²SCAN": 1.22, "HISS": 1.22, "r²SCAN": 1.13}, "phonon_energy_meV": {"HSE06": 56, "DD-r²SCAN": 59, "HISS": 59, "r²SCAN": 53}, "Huang_Rhys_factor": {"HSE06": 17.0, "DD-r²SCAN": 18.0, "HISS": 18.0, "r²SCAN": 18.0}}, {"charge": 1, "net_spin_μB": 1, "structure_in_HSE06": "One Zr lies 0.32 Å from a 6-fold site of Al, with 5 O at 2.01 to 2.27 Å and 1 Cl at 2.39 Å. One Cl lies on a 4-fold site of O, with 3 Al at 2.13 to 2.27 Å, 1 Zr at 2.39 Å and 6 O at 2.64 to 2.74 Å. Those two atoms are 2.39 Å apart.", "relaxation_energy_eV": {"HSE06": 1.19, "DD-r²SCAN": 1.25, "HISS": 1.25, "r²SCAN": 1.15}, "phonon_energy_meV": {"HSE06": 56, "DD-r²SCAN": 59, "HISS": 60, "r²SCAN": 54}, "Huang_Rhys_factor": {"HSE06": 18.0, "DD-r²SCAN": 18.0, "HISS": 18.0, "r²SCAN": 18.0}}], "electron_capture": {"reaction": "Cl_O–Zr_Al(+2) + e⁻ → Cl_O–Zr_Al(+1)", "centre": "attractive", "energy_released_eV": {"HSE06": 2.65, "DD-r²SCAN": 3.72, "HISS": 3.42, "r²SCAN": 2.41}, "barrier_rests_on_an_extended_curve_in": "HSE06, DD-r²SCAN, HISS and r²SCAN", "Marcus's_barrier_eV": {"HSE06": 0.46, "DD-r²SCAN": 1.25, "HISS": 0.97, "r²SCAN": 0.35}, "emitted_light_eV": {"HSE06": 1.46, "DD-r²SCAN": 2.47, "HISS": 2.17, "r²SCAN": 1.26}, "its_width_at_0_K_eV": {"HSE06": 0.68, "DD-r²SCAN": 0.71, "HISS": 0.71, "r²SCAN": 0.66}, "absorbed_light_that_frees_the_carrier_eV": {"HSE06": 3.81, "DD-r²SCAN": 4.94, "HISS": 4.64, "r²SCAN": 3.54}, "doubts_on_the_cross_section": "With the coupling at Cl_O–Zr_Al(+2) instead, HSE06 gives 7.2e-20 cm². An attractive centre often captures much faster through its hydrogen-like states.", "direct_multiphonon_cross_section_at_300_K_cm²": {"HSE06": 9.2e-18, "DD-r²SCAN": 1.2e-22, "HISS": 5.9e-21, "r²SCAN": 5.4e-17}, "its_range_among_the_hybrids_in_decades": 4.9, "in_HSE06": {"coupling_eV_per_u½Å": 0.025, "coupling_taken_at": "Cl_O–Zr_Al(+1)", "Sommerfeld_factor_at_300_K": 20.0, "coefficient_at_300_K_cm³_per_s": 1.7e-10, "cross_section_cm²": {"150 K": 9.7e-18, "450 K": 1.6e-17}, "its_activation_energy_near_300_K_eV": 0.02}}, "hole_capture": {"reaction": "Cl_O–Zr_Al(+1) + h⁺ → Cl_O–Zr_Al(+2)", "centre": "repulsive", "energy_released_eV": {"HSE06": 5.46, "DD-r²SCAN": 6.43, "HISS": 6.02, "r²SCAN": 4.74}, "barrier_on_the_curves_eV": {"HSE06": "over 2.5", "DD-r²SCAN": "over 2.5", "HISS": "over 2.5", "r²SCAN": "over 2.5"}, "Marcus's_barrier_eV": {"HSE06": "over 2.5", "DD-r²SCAN": "over 2.5", "HISS": "over 2.5", "r²SCAN": "over 2.5"}, "emitted_light_eV": {"HSE06": 4.3, "DD-r²SCAN": 5.21, "HISS": 4.8, "r²SCAN": 3.61}, "its_width_at_0_K_eV": {"HSE06": 0.68, "DD-r²SCAN": 0.7, "HISS": 0.7, "r²SCAN": 0.66}, "absorbed_light_that_frees_the_carrier_eV": {"HSE06": 6.65, "DD-r²SCAN": 7.68, "HISS": 7.27, "r²SCAN": 5.89}, "doubts_on_the_cross_section": "In HSE06 the capture releases over three times its relaxation energy, where one vibration gives far too little, and other routes usually take over.", "direct_multiphonon_cross_section_at_300_K_cm²": {"HSE06": "under 1e-24", "DD-r²SCAN": "under 1e-24", "HISS": "under 1e-24", "r²SCAN": "under 1e-24"}, "in_HSE06": {"coupling_eV_per_u½Å": 0.0029, "coupling_taken_at": "Cl_O–Zr_Al(+2)", "Sommerfeld_factor_at_300_K": 0.0013}}, "agreement_between_methods": {"the_level_lies": {"in the gap's upper half": "HSE06, DD-r²SCAN, HISS and r²SCAN"}, "the_lower_barrier_on_the_curves_is": {"the electron's": "HSE06, DD-r²SCAN, HISS and r²SCAN"}, "the_electron's_capture_is": {"inverted": "HSE06, DD-r²SCAN, HISS and r²SCAN"}, "the_hole's_capture_is": {"inverted": "HSE06, DD-r²SCAN, HISS and r²SCAN"}, "range_of_λ_among_the_hybrids_as_percent_of_its_mean": 5}, "atoms_in_HSE06": {"orbital_that_takes_the_carrier": "By Löwdin's projections at x = 0.5 and one k-point, which can make like atoms differ, it has 80% on Zr1 (mostly d), and 0% on the half of the atoms that is furthest from the defect.", "bonds_and_near_distances_that_change_most_Å_from_+2_to_+1": ["O1–Zr1 1.909 → 2.015", "O2–Zr1 1.980 → 2.085", "O2–Al4 1.975 → 1.885", "O6–Zr1 2.965 → 3.030", "O7–Al5 2.064 → 2.000", "Zr1–Cl1 2.455 → 2.392"], "columns": "atom | place at x = 0, in Å from the defect's middle | move to x = 1, in Å | moments at x = 0 and 1, in μB | Bader charges likewise", "nearest_atoms": ["Zr1 | 0.45 0.76 -0.85 | 0.02 -0.09 0.06 | 0.00 0.67 | 2.66 2.17", "Cl1 | -0.45 -0.76 0.85 | 0.00 -0.01 0.02 | 0.00 0.05 | -0.86 -0.90", "O1 | 1.38 2.34 -1.38 | 0.03 0.01 0.00 | 0.00 0.05 | -1.55 -1.64", "O2 | -1.47 0.75 -1.34 | -0.06 0.05 -0.04 | 0.00 0.04 | -1.57 -1.65", "Al1 | -2.36 -0.72 1.83 | 0.00 0.00 -0.01 | 0.00 0.01 | 2.58 2.57", "Al2 | 0.46 -2.42 -0.18 | 0.01 0.01 -0.02 | 0.00 0.01 | 2.58 2.58", "O4 | 1.82 0.73 0.82 | 0.05 0.04 0.08 | 0.00 0.03 | -1.61 -1.65", "O5 | -0.41 1.94 0.84 | 0.00 0.01 0.03 | 0.00 0.00 | -1.64 -1.66", "Al3 | 0.35 0.80 2.29 | 0.02 0.01 -0.02 | 0.00 0.01 | 2.58 2.58", "O6 | 1.93 0.59 -3.41 | 0.01 -0.01 -0.02 | 0.00 0.00 | -1.72 -1.72", "O7 | -0.39 2.14 -3.44 | -0.01 0.03 -0.05 | 0.00 0.01 | -1.72 -1.73", "Al4 | -2.10 2.06 -2.68 | 0.01 -0.01 0.00 | 0.00 0.01 | 2.59 2.59", "Al5 | 0.34 3.45 -4.87 | -0.01 0.00 0.02 | 0.00 0.00 | 2.59 2.59"]}, "curves_in_HSE06": {"columns": "x | Q in u½Å | the cell's energy in eV above its own minimum, of Cl_O–Zr_Al(+2) | of Cl_O–Zr_Al(+1). Brackets mark a point that the curve leaves out, as one charge's electrons are changing their state there or before it, and a dash one that wasn't obtained.", "points": ["-1.75 | -2.56 | 2.609 | –", "-1.29 | -1.90 | 1.408 | –", "-0.86 | -1.26 | 0.607 | –", "-0.42 | -0.62 | 0.145 | (1.526)", "0.00 | 0.00 | 0.000 | 0.793", "0.25 | 0.37 | 0.049 | 0.451", "0.50 | 0.73 | 0.196 | 0.201", "0.75 | 1.10 | 0.437 | 0.050", "1.00 | 1.47 | 0.770 | 0.000", "1.42 | 2.08 | 1.524 | 0.139", "1.87 | 2.74 | 2.606 | 0.598", "2.33 | 3.42 | 3.996 | 1.397", "2.82 | 4.13 | 5.763 | 2.597"]}, "host_crystal": {"primitive_cell_Å": ["-4.7596 0.0000 0.0000", "2.3798 -4.1219 0.0000", "-2.3798 1.3740 4.3321"], "supercell_matrix": [[-2, -3, -1], [0, 2, -1], [3, 0, -1]], "nearest_image_Å": 12.7, "means_over_directions_in_r²SCAN": {"optical_permittivity": 3.1, "static_permittivity": 10.1, "mean_longitudinal_optical_phonon_meV": 108}, "masses_of_one_band_and_valley_in_HSE06": {"electron": {"density_of_states": 0.38, "harmonic_mean": 0.38}, "hole": {"density_of_states": 2.1, "harmonic_mean": 0.9}}}, "notes_on_the_results": {"notes_with_values_in_HSE06_unless_they_name_another_method": ["In the search for starts this pair at +2 lay above its separated parts at every Fermi level, so there it isn't bound, and would last only while they can't move."]}, "run_times": ["HSE06 relaxation and search for lower electronic states in our DFT code, 3 runs (190 atoms): 25 to 28 s each on one H100.", "HSE06 in our DFT code: both charges' relaxations, the points of both curves, and the searches for lower electronic states (190 atoms): 197 s on one H100.", "HSE06 relaxation of the perfect supercell, and band edges in the primitive cell, in our DFT code (190 atoms): 22 s on one H200.", "HSE06 electron–phonon couplings with the band edges in our DFT code (190 atoms): 114 s on one H100.", "DD-r²SCAN in our DFT code: both charges' relaxations, the points of both curves, and the searches for lower electronic states (190 atoms): 221 s on one H100.", "DD-r²SCAN relaxation of the perfect supercell, and band edges in the primitive cell, in our DFT code (190 atoms): 14 s on one H200.", "HISS in our DFT code: both charges' relaxations, the points of both curves, and the searches for lower electronic states (190 atoms): 252 s on one H100.", "HISS relaxation of the perfect supercell, and band edges in the primitive cell, in our DFT code (190 atoms): 28 s on one H200.", "r²SCAN in our DFT code: both charges' relaxations, the points of both curves, and the searches for lower electronic states (190 atoms): 712 s on 32 vCPUs (Intel Xeon 6975P-C).", "r²SCAN relaxation of the perfect supercell, and band edges in the primitive cell, in our DFT code (190 atoms): 12 s on 32 vCPUs (AMD EPYC)."]}